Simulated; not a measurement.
{"series": "The slip by 1/3[-1 2 -1 0] on (1 0 -1 0) in hcp Co, by normal strain", "what_changes": "the normal strain", "about": "These values are gathered from the members' own records, and the series may have further members that aren't given here. A pair of members is compared in the methods that have both. The methods disagree on it if two put it in opposite orders, each by more than any stated margin, and it's otherwise too close to tell if one is within that margin. Signs are counted likewise. A percentage is null where the mean size is within the margin. Agreement between methods doesn't show that they're right.", "quantities": [{"quantity": "the highest energy on the straight path, in mJ/m²", "methods_and_checks": [{"for": ["−3% of normal strain", "+3% of normal strain"], "about": "The strain lies along the normal, with the plane's lattice held. The energy of slip hasn't been checked against measurements. The effect of strain or of carriers hasn't been checked against measurements."}, {"for": ["none"], "about": "The energy of slip hasn't been checked against measurements."}], "members": [{"member": "−3% of normal strain"}, {"member": "none"}, {"member": "+3% of normal strain"}]}]}